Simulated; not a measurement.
{"formula": "Ag7Zr6F31", "space_group": "R-3", "property": "elastic stiffness", "method": {"name": "r²SCAN, from the stresses under strains of about 1% with the atoms relaxed, at 0 K", "program": "dft", "known_error": "In our tests of r²SCAN on semiconductors and insulators without moments, the bulk modulus was typically 6% from the measured one (167 crystals), and the shear modulus 4%, mostly too high (57)."}, "notes": ["The constants are the independent ones, in Voigt's notation, with x along a and y in the plane of a and b.", "The first three moduli are a polycrystal's, as Hill's means of Reuss's and Voigt's bounds, and they give the sound speeds and the Debye temperature. The hydrostatic bulk modulus is a single crystal's, in the limit of zero pressure. The minimum conductivity is Cahill's estimate of what vibrations alone would carry in the same solid fully disordered, at high temperature, and isn't the crystal's.", "An elastically stable crystal can still have unstable vibrations.", "The remaining notes are on the crystal's structure and ground state.", "r²SCAN puts Cu's and Ag's filled d levels too high, so such a compound's gap is typically 1 to 2 eV too narrow, and can close."], "values": {"bulk_modulus_GPa": 89.2, "shear_modulus_GPa": 27.8, "young_modulus_GPa": 75.7, "poisson_ratio": 0.36, "elastically_stable": true, "elastic_constants_GPa": {"C11": 142, "C12": 80.8, "C13": 63.5, "C33": 114, "C44": 23.7, "C14": -0.9, "C15": 1.6}, "density_g_per_cm3": 5.73, "hydrostatic_bulk_modulus_GPa": 88.0, "bulk_modulus_bounds_GPa": [88.0, 90.3], "shear_modulus_bounds_GPa": [27.5, 28.2], "universal_anisotropy_index": 0.16, "bulk_over_shear_modulus": 3.2, "young_moduli_along_x_y_z_GPa": [86.6, 86.6, 77.9], "linear_compressibilities_along_x_y_z_per_TPa": [2.92, 2.92, 5.51], "longitudinal_sound_speed_km_per_s": 4.7, "transverse_sound_speed_km_per_s": 2.21, "mean_sound_speed_km_per_s": 2.48, "debye_temperature_K": 319, "minimum_lattice_thermal_conductivity_W_per_m_K": 0.94}, "structure": {"cell": {"a": 13.959, "c": 9.751}, "sites": [["Ag", "3a", 0, 0, 0], ["Ag", "18f", 0.0287, 0.4453, 0.6568], ["Zr", "18f", 0.0541, 0.8661, 0.3292], ["F", "3b", 0, 0, 0.5], ["F", "18f", 0.0229, 0.4475, 0.9261], ["F", "18f", 0.0363, 0.9108, 0.7174], ["F", "18f", 0.0413, 0.429, 0.4032], ["F", "18f", 0.048, 0.2104, 0.4976], ["F", "18f", 0.0547, 0.8752, 0.1175]], "relaxed_in": "r²SCAN", "starting_structure": "a measured one from the Crystallography Open Database"}, "ground_state": {"method": "r²SCAN", "program": "dft", "energy_above_hull_meV_per_atom": 0, "magnetic_order": "none"}, "run_times": {"this_property": ["r²SCAN relaxation in a fixed cell for the elastic constants, 5 runs (44 atoms, 54 k-points): from 16 s (1 step) to 88 s (5 steps) on 16 vCPUs (AMD EPYC), summing to 4.9 min."]}}